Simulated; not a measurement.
{"formula": "Zn5Te4S", "space_group": "Imm2", "property": "second-order optical susceptibility", "method": {"name": "r²SCAN perturbation theory to third order, for the electrons at low frequency with the ions held, on the structure from r²SCAN+rVV10", "program": "The DFT code, with our own scripts for the figures over directions", "known_error": "In our tests on CdTe, ZnGeP₂, GaAs and ZnO, whose gaps in r²SCAN are under 1.5 eV, the largest entries were 1.2, 1.2, 1.35 and 3.2 times those measured with infrared light (ZnO's by Zu et al., arXiv:2304.14532), and a smaller entry was far rougher."}, "notes": ["The response has local fields but no excitons, and keeps r²SCAN's own gap, which is about 1.5 eV on its k-mesh, though a mesh can miss the band edges.", "d is half of χ⁽²⁾, in Voigt's notation with x, y and z along a, b and c. Symmetry, and Kleinman's at low frequency, gives the entries that aren't listed, and all change sign in the inverted crystal.", "A powder's d is Kurtz and Perry's root mean square over orientations, which ignores phase matching. The largest d is a size, without its sign.", "The values leave out spin–orbit coupling.", "The remaining notes are on the crystal's structure and ground state.", "The gap in r²SCAN+rVV10 is typically 20 to 30% too narrow, by our tests.", "With spin–orbit coupling a gap in r²SCAN+rVV10 is usually too narrow, so it needn't be nearer the real one than the gap without."], "structure": {"cell": {"a": 4.204, "b": 21.059, "c": 5.909}, "sites": [["Zn", "2a", 0, 0, 0], ["Zn", "4d", 0, 0.2007, 0.0522], ["Zn", "4d", 0, 0.4113, 0.0535], ["Te", "4d", 0, 0.0953, 0.2894], ["Te", "4d", 0, 0.3048, 0.2916], ["S", "2b", 0, 0.5, 0.2928]], "relaxed_in": "r²SCAN+rVV10", "starting_structure": "a calculated one, made by putting other elements into a structure from the Materials Project or the Crystallography Open Database and relaxing it with the learned potential PET-OMat"}, "values": {"powder_d_pm_per_V": 34.5, "largest_d_with_pump_and_harmonic_polarised_alike_pm_per_V": 51.4, "light_polarised_for_that_d": "at θ = 54° from z and φ = 90° from x", "d_pm_per_V": {"d32": 44.0, "d31": -37.1, "d33": 3.12}, "refractive_indices_for_light_polarised": {"along a": 2.735, "along b": 2.742, "along c": 2.726}, "miller_ratio_pm_per_V": 0.127}, "ground_state": {"method": "r²SCAN+rVV10", "program": "dft", "energy_above_hull_meV_per_atom": 30, "magnetic_order": "none"}, "notes_on_the_results": {"notes": ["Miller's ratio is the powder's d over the cube of the mean linear susceptibility. The run bounds its own numerical error at 0.01 pm/V in an entry of d."]}, "run_times": {"this_property": ["r²SCAN DFPT Raman tensors and χ⁽²⁾ with their ground state (10 atoms, 48 k-points, 1,500-point k-mesh for the density and further k-points of its own for the field's response): 8.3 min on 16 vCPUs (AMD EPYC)."]}}